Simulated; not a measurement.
{"formula": "Ca5P3F", "space_group": "P6_3/mcm", "property": "elastic stiffness", "method": {"name": "r²SCAN, from the stresses under small strains with the atoms relaxed, at 0 K", "program": "dft", "known_error": "In our tests of r²SCAN on semiconductors and insulators without moments, the bulk modulus was typically 6% from the measured one (167 crystals), and the shear modulus 4%, mostly too high (57)."}, "caution": "Some of these results are doubtful; see the notes after them.", "structure": {"cell": {"a": 8.237, "c": 6.509}, "sites": [["Ca", "4d", "1/3", "2/3", 0], ["Ca", "6g", 0.2468, 0, 0.25], ["P", "6g", 0.6086, 0, 0.25], ["F", "2b", 0, 0, 0]], "relaxed_in": "r²SCAN", "starting_structure": "a calculated one from the Open Quantum Materials Database"}, "values": {"bulk_modulus_GPa": null, "shear_modulus_GPa": null, "young_modulus_GPa": null, "poisson_ratio": null, "elastically_stable": null, "elastic_constants_GPa": null, "density_g_per_cm3": 2.71}, "ground_state": {"method": "r²SCAN", "program": "dft", "energy_above_hull_meV_per_atom": 0, "magnetic_order": "none"}, "notes_on_the_results": {"notes": ["A strain of about 1% moves atoms by up to 0.22 Å, too far for the stresses to be taken as linear in it, so there are no reliable elastic constants. The crystal is very soft along that motion, or unstable. Atoms of the site Ca2, counting that element's sites in the structure's order, move furthest, one of them roughly along c, under the strain ε₁ = −0.2%, ε₂ = −0.8%, ε₄ = −0.8%, ε₅ = +1.3%, ε₆ = −0.9% (x along a and y in the plane of a and b).", "A linear fit to the stresses all the same gives, in GPa, C₁₁ = 144, C₁₂ = 34.2, C₁₃ = 30.8, C₃₃ = 78.5, C₄₄ = 13.8 (atoms relaxed under strains of about 1%, x along a and y in the plane of a and b). Hill's mean of those gives a bulk modulus of 59.6 GPa and a shear modulus of 29.1 GPa. These numbers may be far off, and don't count as results.", "The remaining notes are on the crystal's structure and ground state.", "At its size, the gap in r²SCAN is typically 20 to 40% too narrow, by our tests, and can be under half the real one."]}, "run_times": {"this_property": ["r²SCAN relaxation in a fixed cell for the elastic constants, 4 runs (18 atoms, 80 k-points): from 10 s (3 steps) to 28 s (6 steps) on 16 vCPUs (AMD EPYC), summing to 79 s."]}}